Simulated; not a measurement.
{"title": "AlCl₃(g) → AlCl₂* + Cl*, at whichever two nearby dimer atoms give the lowest path (bare Ge and bare Ge) on Ge(001)-2×1", "sort": "dissociative adsorption", "process": "epitaxy on Ge from the vapour, or its doping, pretreatment or contamination", "equation": "AlCl₃(g) → AlCl₂* + Cl*", "surface": "Ge(001)-2×1: rows of dimers, eight to a cell. It is clean. The site is whichever two nearby dimer atoms give the lowest path (Ge and Ge), which are bare. In the equation, * marks a group on the surface.", "molecules": ["aluminium trichloride"], "series": [{"series": "dissociative adsorption, as the reaction changes (crystal: Ge; face: (001)-2×1; cover of the other sites: none; at whichever two nearby dimer atoms give the lowest path (bare Ge and bare Ge))", "what_changes": "the reaction", "here": "AlCl₃(g) → AlCl₂* + Cl*"}, {"series": "dissociative adsorption, as the crystal changes (reaction: AlCl₃(g) → AlCl₂* + Cl*; face: (001)-2×1; cover of the other sites: none; site: whichever two nearby dimer atoms give the lowest path)", "what_changes": "the crystal", "here": "Ge, at whichever two nearby dimer atoms give the lowest path (bare Ge and bare Ge)"}], "method": {"slab": "The slab has 7 atomic layers, and was built at the bulk's r²SCAN+rVV10 lattice constants. Its lowest two layers are held, as is the underside's ending of H. The top's reconstruction and cover were chosen, and weren't tested against others. For this record DFT relaxed all but the 64 held atoms of the slab's 144 (Ge₁₁₂H₃₂), in a periodic cell of 16.00 by 16.00 Å at 90° (2.56 nm²) that is 25 Å high.", "dft": "Plane-wave PAW DFT in our DFT code, with a cutoff of 510 eV (around which the plane waves fade out), the single k-point (0.25, 0.25), Gaussian smearing of 0.02 eV and a dipole correction. Each gas is one molecule in a box, at the same cutoff. Structures were converged on r²SCAN+rVV10's own forces, to 0.03 eV/Å unless a doubt says otherwise, by our optimiser, in which a learned potential only chooses the next point. Each energy is then a single point with a search for lower electronic states, magnetic ones included. The values in HSE06-D3(BJ), rev-vdW-DF2 and RPBE are such single points on r²SCAN+rVV10's structures, and not those methods' own minima or saddles. RPBE has no dispersion term, so can put a state that dispersion binds, as it does a large adsorbed molecule, far too high.", "search": "Paths were searched with the potential PET-MAD (PET-MAD-S 1.6, learned from r²SCAN without spin), with D3(BJ) added. From 10 choices of reacting atoms it relaxed 112 poses with the bonds half made, tried to climb from 16 of them to saddles, and drove the bonds from 10 other starts, and found 17 paths, repeats included. The choices were of these sorts: the two halves go to the two atoms of one dimer; the two halves go to neighbouring atoms of two dimers in one row; the two halves go to facing atoms of two dimer rows; the two halves go to opposite ends of two neighbouring dimers. 2 of the lowest paths were then tried in DFT. The record gives one that runs downhill from the gas if there is one, and otherwise the lowest, preferring those without side reactions. Each saddle has a negative curvature in DFT, and was followed down on both sides. A lower path, or another reaction altogether, may exist. Any barrier between the gas and the path's start wasn't searched for in DFT.", "zero_point_terms": "They are harmonic, from the vibrations of 10 atoms at and around the reacting bonds, with all the others held. Each is for r²SCAN+rVV10's own states, and needn't suit a method whose value is between others.", "warnings": "The optimiser's points go through the program's interface for dynamics, which can warn of a trajectory's energy whenever the search jumps to an unrelated structure. A real change of electronic state at a given structure shows against its single point, and is then listed as a doubt."}, "known_errors": ["This sort of step missed our check against measurements. Against 3 measured activation energies of hydrides' and HCl's sticking on Si(001) and Ge(001), with zero-point terms added and the lowest of our mechanisms for each, r²SCAN+rVV10 was off by 0.33 eV on average (98% of their mean size), and too low in each. On the same structures the error was 0.26 eV (77%) in HSE06-D3(BJ), 0.21 eV (62%) in rev-vdW-DF2, 0.19 eV (57%) in RPBE. An apparent activation energy of sticking is only a rough measure of the saddle's energy from the gas.", "In 94 random steps of this kind, a second search with two to four times the tries found a path more than 0.1 eV lower, or one with no barrier, in 6, where barriers averaged 1.0 eV. Six slower ones hadn't ended, and neither search can find a mechanism that wasn't among its routes.", "On our structures, mostly of non-metals, VASP's single points repeated 133 of r²SCAN+rVV10's barriers to 0.008 eV on average (1% of their mean size), and 159 reaction energies to 0.012 eV (1%). A finer k-mesh moved such values by under 0.01 eV on average (under 1%), and by 0.17 eV at most.", "Energies are electronic ones, extrapolated to no smearing, with no zero-point, thermal or entropy terms and no spin–orbit coupling. They hold for this slab and coverage, and the slab's size wasn't varied for this case."], "doubts": ["Some of these results are doubtful; see the notes after them."], "reacting_bonds": {"site_and_mechanism": "the two halves go to the two atoms of one dimer", "bonds_to_form": ["Al145–Ge12", "Cl146–Ge11"], "bonds_to_break": ["Al145–Cl146"]}, "outcome": "One saddle was found on the path.", "values": [{"quantity": "barrier", "definition": "The energy of the saddle less that of the path's start.", "eV": {"r²SCAN+rVV10": 0.56, "HSE06-D3(BJ)": 0.51, "rev-vdW-DF2": 0.52, "RPBE": 0.44}, "agreement": "The slab's 3 methods with dispersion span 0.05 eV, or 9% of r²SCAN+rVV10's value.", "zero_point_term_to_add_eV": {"r²SCAN+rVV10": -0.01}}, {"quantity": "saddle's energy from the gas", "definition": "The energy of the saddle less that of the reactants apart. It's negative where the saddle lies below the gas's level.", "eV": {"r²SCAN+rVV10": -1.23, "HSE06-D3(BJ)": -1.44, "rev-vdW-DF2": -1.01, "RPBE": -0.43}, "agreement": "The slab's 3 methods with dispersion agree on the sign, and span 0.43 eV, or 35% of r²SCAN+rVV10's value. RPBE, without dispersion, has the same sign as r²SCAN+rVV10.", "zero_point_term_to_add_eV": {"r²SCAN+rVV10": 0.02}}, {"quantity": "reverse barrier", "definition": "The energy of the saddle less that of the path's end.", "eV": {"r²SCAN+rVV10": 0.03, "HSE06-D3(BJ)": 0.05, "rev-vdW-DF2": 0.03, "RPBE": -0.11}, "agreement": "The slab's 3 methods with dispersion span 0.02 eV.", "zero_point_term_to_add_eV": {"r²SCAN+rVV10": 0.0}}, {"quantity": "largest rise", "definition": "Each method's own largest rise from one state to a later one, between the reactants and the products, among the states that it calculated. In r²SCAN+rVV10 it's from the path's start to the saddle.", "eV": {"r²SCAN+rVV10": 0.56, "HSE06-D3(BJ)": 0.51, "rev-vdW-DF2": 0.52, "RPBE": 0.56}, "agreement": "The slab's 3 methods with dispersion span 0.05 eV, or 9% of r²SCAN+rVV10's value.", "zero_point_term_to_add_eV": {"r²SCAN+rVV10": -0.01}}, {"quantity": "adsorption energy", "definition": "The energy of the path's start less that of the reactants apart. It's negative where the gas binds. In that state Ge11–Cl146 formed already, though none of the step's bonds has parted. Only places near the reacting sites were searched.", "eV": {"r²SCAN+rVV10": -1.78, "HSE06-D3(BJ)": -1.95, "rev-vdW-DF2": -1.53, "RPBE": -0.88}, "agreement": "The slab's 3 methods with dispersion agree on the sign, and span 0.42 eV, or 24% of r²SCAN+rVV10's value. RPBE, without dispersion, has the same sign as r²SCAN+rVV10.", "zero_point_term_to_add_eV": {"r²SCAN+rVV10": 0.03}}, {"quantity": "reaction energy", "definition": "The energy of the path's end less that of the reactants apart. It's negative where the step releases energy. The product is the minimum in which this path ends, and may not be the lowest.", "eV": {"r²SCAN+rVV10": -1.26, "HSE06-D3(BJ)": -1.49, "rev-vdW-DF2": -1.04, "RPBE": -0.32}, "agreement": "The slab's 3 methods with dispersion agree on the sign, and span 0.45 eV, or 36% of r²SCAN+rVV10's value. RPBE, without dispersion, has the same sign as r²SCAN+rVV10.", "zero_point_term_to_add_eV": {"r²SCAN+rVV10": 0.02}}, {"quantity": "reaction energy to the lowest product found", "definition": "The same equation's energy, to the lowest product of a separate search over sites and conformers, which a learned potential proposed and DFT relaxed. No path to that product was calculated. This case's series take this value. Its route or site, before it relaxed: the two halves go to opposite ends of two neighbouring dimers. In it Ge12 is bonded to Ge11, Ge28, Ge24 and Al145; Ge15 is bonded to Cl146, Ge27, Ge31 and Ge16; Al145 is bonded to Cl147, Cl148, Ge16 and Ge12; Cl146 is bonded to Ge15.", "eV": {"r²SCAN+rVV10": -1.42, "HSE06-D3(BJ)": -1.58, "rev-vdW-DF2": -1.11, "RPBE": -0.46}, "agreement": "The slab's 3 methods with dispersion agree on the sign, and span 0.47 eV, or 33% of r²SCAN+rVV10's value. RPBE, without dispersion, has the same sign as r²SCAN+rVV10."}], "rate_constants": {"about": "log₁₀ of rates in s⁻¹ over one saddle at one site, by harmonic transition-state theory. Each takes its method's energies, and r²SCAN+rVV10's quantum vibrations of the atoms that the zero-point terms cover, with those under 50 cm⁻¹ raised to that. The spread is that of the methods with dispersion. It isn't the whole error, since tunnelling, other paths, anharmonic motion and the other atoms' entropy are left out. None is given where a barrier is too low for the theory, or from a molecule that the method binds by under 3kT. They haven't been checked against measurements, and aren't rates of growth or etching.", "tables": [{"of": "From the path's start over the saddle. The molecule can desorb instead, so this doesn't rank gases by how readily they react.", "rates": [{"celsius": 300, "log10_per_second": {"r²SCAN+rVV10": 7.9, "HSE06-D3(BJ)": 8.3, "rev-vdW-DF2": 8.3, "RPBE": 8.9}, "spread_in_decades": 0.4}, {"celsius": 400, "log10_per_second": {"r²SCAN+rVV10": 8.7, "HSE06-D3(BJ)": 9.0, "rev-vdW-DF2": 8.9, "RPBE": 9.5}, "spread_in_decades": 0.3}, {"celsius": 500, "log10_per_second": {"r²SCAN+rVV10": 9.2, "HSE06-D3(BJ)": 9.5, "rev-vdW-DF2": 9.4, "RPBE": 9.9}, "spread_in_decades": 0.3}]}, {"of": "Backwards from the path's end over the saddle.", "rates": [{"celsius": 300, "log10_per_second": {"r²SCAN+rVV10": 11.7, "HSE06-D3(BJ)": 11.6, "rev-vdW-DF2": 11.7, "RPBE": null}, "spread_in_decades": 0.1}, {"celsius": 400, "log10_per_second": {"r²SCAN+rVV10": 11.8, "HSE06-D3(BJ)": 11.6, "rev-vdW-DF2": 11.8, "RPBE": null}, "spread_in_decades": 0.2}, {"celsius": 500, "log10_per_second": {"r²SCAN+rVV10": 11.8, "HSE06-D3(BJ)": 11.7, "rev-vdW-DF2": 11.8, "RPBE": null}, "spread_in_decades": 0.1}]}]}, "notes": ["Where two minima follow each other on the path, the saddle between them wasn't located. They can differ in conformation or in bonding."], "states": {"about": "All of these are r²SCAN+rVV10's, unless a key names another method. An atom's number is its place in the cell, and a bonded neighbour is any atom within about 1.3 times the sum of the covalent radii, which at a saddle can be a mere contact. Energies count from the surface before the step, with any arriving gas far away. An imaginary wavenumber is from DFT's curvature along a direction that the optimiser's model gave, so its size is a lower limit. Bader's charges are left out where their basins were doubtful, and on a slab with covalent bonds between like atoms, where their signs can mislead. Löwdin's are on another scale, and are too positive by the electrons that their orbitals miss, as their mean shows. A slab's gap and edges are those of the whole thin slab at its k-points, surface states and underside included, so they aren't the material's own. Those points omit Γ, so they can overstate even the slab's gap, and serve only to compare states. Where a molecule has no bound empty level, its LUMO is a state of its box. The dipole is the whole cell's, and is positive where its positive end is on top.", "in_order": [{"state": "the surface before the step", "is": "a minimum", "bonded_neighbours_Å": {"Ge11": "Ge27 2.44, Ge23 2.44, Ge12 2.53", "Ge12": "Ge24 2.53, Ge28 2.53, Ge11 2.53"}, "loewdin_charges_e": {"Ge11": 0.2, "Ge12": -0.09, "mean of all atoms": 0.03}, "gap_eV": {"r²SCAN+rVV10": 0.72, "HSE06-D3(BJ)": 1.07}, "band_edges_from_the_vacuum_eV": {"r²SCAN+rVV10": {"highest_filled": -5.14, "lowest_empty": -4.41}, "HSE06-D3(BJ)": {"highest_filled": -5.23, "lowest_empty": -4.15}}, "dipole_e_Å": -0.1}, {"state": "the arriving gas", "is": "a molecule of AlCl₃", "lengths_Å": {"Al145–Cl146": 2.07}, "bonded_neighbours_Å": {"Al145": "Cl147 2.07, Cl148 2.07, Cl146 2.07", "Cl146": "Al145 2.07"}, "loewdin_charges_e": {"Al145": 1.07, "Cl146": -0.28, "mean of all atoms": 0.06}, "homo_lumo_gap_eV": {"r²SCAN+rVV10": 6.51, "HSE06-D3(BJ)": 7.14}}, {"state": "the path's start", "is": "a minimum", "energy_eV": -1.78, "lengths_Å": {"Al145–Ge12": 2.46, "Cl146–Ge11": 2.46, "Al145–Cl146": 2.29}, "bonded_neighbours_Å": {"Ge11": "Ge23 2.46, Ge27 2.46, Ge12 2.51, Cl146 2.46", "Ge12": "Ge28 2.44, Ge24 2.44, Ge11 2.51, Al145 2.46", "Al145": "Cl147 2.10, Cl148 2.13, Cl146 2.29, Ge12 2.46", "Cl146": "Al145 2.29, Ge11 2.46"}, "loewdin_charges_e": {"Ge11": 0.24, "Ge12": -0.14, "Al145": 0.8, "Cl146": -0.18, "mean of all atoms": 0.03}, "gap_eV": {"r²SCAN+rVV10": 0.78, "HSE06-D3(BJ)": 1.14}, "dipole_e_Å": -0.63}, {"state": "intermediate 1", "is": "a minimum", "energy_eV": -1.78, "lengths_Å": {"Al145–Ge12": 2.46, "Cl146–Ge11": 2.45, "Al145–Cl146": 2.3}}, {"state": "the saddle", "is": "a saddle", "energy_eV": -1.23, "lengths_Å": {"Al145–Ge12": 2.41, "Cl146–Ge11": 2.2, "Al145–Cl146": 4.17}, "angles_deg": {"Cl146–Al145–Ge12": 62, "Al145–Cl146–Ge11": 75}, "imaginary_wavenumber_per_cm": 17, "bonded_neighbours_Å": {"Ge11": "Cl146 2.20, Ge27 2.47, Ge23 2.47, Ge12 2.51", "Ge12": "Al145 2.41, Ge24 2.45, Ge28 2.46, Ge11 2.51", "Al145": "Cl148 2.09, Cl147 2.10, Ge12 2.41", "Cl146": "Ge11 2.20"}, "loewdin_charges_e": {"Ge11": 0.32, "Ge12": -0.16, "Al145": 0.84, "Cl146": -0.28, "mean of all atoms": 0.03}, "gap_eV": {"r²SCAN+rVV10": 0.77, "HSE06-D3(BJ)": 1.12}, "dipole_e_Å": -0.4}, {"state": "the path's end", "is": "a minimum", "energy_eV": -1.26, "lengths_Å": {"Al145–Ge12": 2.4, "Cl146–Ge11": 2.2, "Al145–Cl146": 4.7}, "bonded_neighbours_Å": {"Ge11": "Cl146 2.20, Ge27 2.47, Ge23 2.47, Ge12 2.51", "Ge12": "Al145 2.40, Ge24 2.45, Ge28 2.51, Ge11 2.51", "Al145": "Cl148 2.10, Cl147 2.11, Ge12 2.40", "Cl146": "Ge11 2.20"}, "loewdin_charges_e": {"Ge11": 0.32, "Ge12": -0.15, "Al145": 0.81, "Cl146": -0.27, "mean of all atoms": 0.03}, "gap_eV": {"r²SCAN+rVV10": 0.78, "HSE06-D3(BJ)": 1.14}, "dipole_e_Å": -0.33}]}, "structures": {"about": "Positions in Å of the reacting groups and the atoms that hold them, with the vacuum along +z. The slab is periodic in its plane, so two bonded atoms may be printed a cell apart. The minima and saddles are r²SCAN+rVV10's.", "the path's start": "Ge11 8.82 7.99 15.02; Ge12 11.31 8.00 15.34; Ge23 8.09 5.83 14.10; Ge24 11.91 6.03 14.03; Ge27 8.09 10.16 14.13; Ge28 11.92 9.99 14.06; Al145 10.83 7.60 17.72; Cl146 8.56 7.87 17.46; Cl147 11.47 8.94 19.20; Cl148 11.17 5.52 18.08", "the saddle": "Ge11 8.70 8.01 15.21; Ge12 11.21 8.00 15.29; Ge23 8.11 5.87 14.12; Ge24 11.92 6.01 14.06; Ge27 8.10 10.14 14.11; Ge28 11.89 9.98 13.99; Al145 12.24 8.57 17.40; Cl146 8.10 8.03 17.33; Cl147 11.96 10.54 18.09; Cl148 13.62 7.37 18.40", "the path's end": "Ge11 8.65 8.02 15.22; Ge12 11.16 7.96 15.34; Ge23 8.11 5.87 14.12; Ge24 11.92 6.01 14.06; Ge27 8.10 10.15 14.11; Ge28 11.88 9.95 13.99; Al145 12.56 8.96 17.01; Cl146 7.96 8.03 17.30; Cl147 12.05 10.79 17.92; Cl148 14.50 8.25 17.41"}, "notes_on_the_results": {"doubts": ["At the saddle none of the step's own bonds is clearly forming or breaking: each is either well beyond a bond's length or little changed by the unstable mode, in which Cl148 moves most. So it's either a very loose saddle or that of another motion on the way, such as a group's turning. Values that rest on it are this path's, and a better path may lie lower."]}, "run_times": ["relaxations with the learned potential PET-MAD and D3(BJ) (144 atoms): 27 s on 8 vCPUs (AMD EPYC).", "r²SCAN+rVV10 relaxation in our DFT code, with the learned potential PET-MAD choosing the steps, 8 runs (144 to 148 atoms): 69 to 1,879 s each on 16 vCPUs (AMD EPYC, Intel Xeon).", "r²SCAN+rVV10 single point in our DFT code, with a search for lower electronic states, 12 runs (144 to 148 atoms): 153 to 765 s each on 16 vCPUs (AMD EPYC, Intel Xeon, Intel Xeon 6975P-C).", "search for the step's paths with the learned potential PET-MAD and D3(BJ) (148 atoms): 3,316 s on 16 vCPUs (AMD EPYC).", "r²SCAN+rVV10 relaxation of a molecule in our DFT code, with the learned potential PET-MAD choosing the steps (4 atoms): 15 s on 8 vCPUs (AMD EPYC).", "r²SCAN+rVV10 single point of a molecule in our DFT code, with a search for lower electronic states (4 atoms): 17 s on 8 vCPUs (AMD EPYC).", "r²SCAN+rVV10 search for saddles and their ends in our DFT code, with the learned potential PET-MAD choosing the steps (148 atoms): 3,935 s on 16 vCPUs (AMD EPYC).", "rev-vdW-DF2 single point of a molecule in our DFT code, with a search for lower electronic states (4 atoms): 14 s on 8 vCPUs (AMD EPYC).", "RPBE single point of a molecule in our DFT code, with a search for lower electronic states (4 atoms): 5 s on 8 vCPUs (AMD EPYC).", "HSE06-D3(BJ) single point of a molecule in our DFT code, with a search for lower electronic states (4 atoms): 14 s on 8 vCPUs (AMD EPYC).", "rev-vdW-DF2 single point in our DFT code, with a search for lower electronic states, 2 runs (144 to 148 atoms): 121 to 220 s each on 16 vCPUs (AMD EPYC).", "RPBE single point in our DFT code, with a search for lower electronic states, 2 runs (144 to 148 atoms): 123 to 234 s each on 16 vCPUs (AMD EPYC, Intel Xeon 6975P-C).", "HSE06-D3(BJ) single point in our DFT code, with a search for lower electronic states (144 atoms): 33 s on one H200.", "rev-vdW-DF2 single points on 3 structures in our DFT code, with a search for lower electronic states (148 atoms): 474 s on 16 vCPUs (AMD EPYC).", "RPBE single points on 3 structures in our DFT code, with a search for lower electronic states (148 atoms): 674 s on 16 vCPUs (Intel Xeon).", "a run of our DFT code that needed more memory, 2 runs (148 atoms): 464 to 1,642 s each on 16 vCPUs (AMD EPYC, Intel Xeon).", "HSE06-D3(BJ) single points on 3 structures in our DFT code, with a search for lower electronic states (148 atoms): 108 s on one H100.", "r²SCAN+rVV10 force constants by finite differences in our DFT code, 4 runs (144 to 148 atoms): 751 to 4,647 s each on 16 vCPUs (AMD EPYC, Intel Xeon).", "r²SCAN+rVV10 force constants by finite differences in our DFT code (4 atoms): 72 s on 8 vCPUs (AMD EPYC).", "search for the lowest product with the learned potential PET-MAD and D3(BJ) (148 atoms): 374 s on 16 vCPUs (Intel Xeon).", "HSE06-D3(BJ) single point in our DFT code, with a search for lower electronic states (148 atoms): 40 s on one H100."]}